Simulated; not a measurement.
{"fragment": "Al(Me-amd)", "formula": "AlC4H9N2", "abbreviations": {"Me-amd": "N,N'-dimethylacetamidinate, C4H9N2"}, "face": "NiAl(100)", "about": "Part of a network of reactions for the thermal atomic layer deposition of NiAl on itself. The slab was cut from the crystal at rev-vdW-DF2's lattice (a = 2.881 Å), and is 8.6 Å thick, with its lowest 57% of atoms held and Al outermost. In rev-vdW-DF2 its surface energy is 26% above that of the lowest face that was tried, (110), at chemical potentials midway between those of the film's equilibria with its two neighbouring solids. In rev-vdW-DF2's tests of this slab with Cl, CO and an adatom, a finer k-mesh than the energies' moved an energy of adsorption by up to 0.02 eV (1.4%), a wider cell (where the site was the same) by 0.007 eV (0.4%), and more held layers by 0.03 eV (1.9%), where the percentages are of those energies' mean size.", "method": "Plane-wave PAW DFT. rev-vdW-DF2 made the structures and vibrations, from starts that learned potentials proposed, and r²SCAN+rVV10, optB88-vdW and RPBE are single points on those structures. optB88-vdW is close kin to rev-vdW-DF2, so their agreement shows little, and RPBE has no dispersion, so it binds large fragments too weakly. A star marks what is adsorbed. Each fragment is alone in its cell on a clean face, where a film that grows is crowded and rough. Energies are electronic, with no zero-point energy unless they say so. The slab is Al48Ni36, with its lowest 48 atoms held, in a cell of 1.00 nm² by 25 Å, with a dipole correction. Its k-mesh is 2×2 shifted for structures and 3×3 shifted for energies, which are extrapolated from a Gaussian smearing of 0.2 eV. Each energy had a search for lower electronic states. rev-vdW-DF2's also tested for a magnet, and the other methods have spin only where it found one. Free molecules and solids were relaxed in rev-vdW-DF2 too, in cells and meshes of their own, and each method has one cutoff for them and the slab. Atoms count as bonded within 1.22 times the sum of their covalent radii plus 0.1 Å, and hollows of different stacking aren't told apart. Wavenumbers are with the slab held still, so by the reduced mass the stretch of a bond to one of its atoms is too low, by up to about half where that atom is much the lighter.", "search": "The learned potential PET-MAD relaxed 112 starts, which were made by docking it at random sites. It then tried 96 changes to the lowest. Another learned potential relaxed 144 more starts. DFT relaxed 2 of the proposed structures.", "known_errors": ["Against 9 binding energies of H, O and small molecules on Ru, Rh and Ir, derived from measurements, the mean absolute error was 0.33 eV (29% of the mean size) in rev-vdW-DF2, 0.49 (43%) in r²SCAN+rVV10, 0.33 (29%) in optB88-vdW and 0.29 (25%) in RPBE. In rev-vdW-DF2, all of them were too strong. RPBE's error is mostly that of NH₃ and two alkanes, which it binds too weakly or not at all. In rev-vdW-DF2, 7 differences between them of over 0.2 eV (0.61 on average) were 25% off, and 100% had the right sign. So rev-vdW-DF2 missed our pass mark (0.2 eV and 25%, with differences under 50% off and 85% right in sign). Trends between faces are barely tested. No measured case had a halogen, a precursor or a large ligand, or was on Mo or a compound.", "In all 26 whole reactions that were checked against tabulated enthalpies (of metal halides, carbonyls and RuO₄), all four methods put the way from the gaseous precursor to the film too far uphill, by a mean 1.6 to 1.9 eV a molecule (47% to 57% of the mean size). Their spread doesn't show this error, and how it's shared among the steps is unknown.", "A random 75 early fragments were searched again, about three times as hard and from another seed. In rev-vdW-DF2 that found a state over 0.1 eV lower (3% of a mean formation energy) in 6 of them, by at most 0.8 eV. The larger ones among them had had about 50 to 65 starts on PET-MAD, where later ones have 112."], "formation_energy_eV": {"reaction": "Al(solid) + 4 CH4(g) + 2 NH3(g) → Al(Me-amd)* + 6.5 H2(g)", "rev-vdW-DF2": 1.46, "r²SCAN+rVV10": 1.96, "optB88-vdW": 1.18, "RPBE": 3.85, "range": "2.67 eV, 126% of their mean size (0.78 eV without RPBE)", "signs": "agree"}, "in_rev-vdW-DF2": {"bonded": "Al to 4 Al; N to 1 Al; C to 1 Al; N to 2 Al", "bonds_to_the_slab_Å": {"Al1–Al(s)": [2.51, 2.58, 2.85, 3.03], "N6–Al(s)": [1.99], "C7–Al(s)": [2.13], "N12–Al(s)": [1.99, 2.07]}, "own_bonds_Å": {"Al1–N6": 2.0, "C2–N6": 1.48, "N6–C7": 1.5, "C7–C8": 1.53, "C7–N12": 1.53, "N12–C13": 1.49}, "bader_charge_e": "not given, as its basins were doubtful", "work_function_eV": {"clean": 4.22, "with_it": 3.55}, "largest_move_of_a_slab_atom_Å": 0.23, "poses_and_their_eV_above_it_on_the_structures_mesh": [["Al to 4 Al; N to 1 Al; C to 1 Al; N to 2 Al", 0.0], ["Al to 3 Al; N to 1 Al (×2); C to 1 Al", 0.43]], "structure_Å": "Al1 0.00 0.00 1.76; C2 -1.04 2.52 2.90; H3 -1.31 2.12 3.89; H4 0.04 2.77 2.91; H5 -1.59 3.46 2.72; N6 -1.29 1.53 1.82; C7 -2.68 0.98 1.72; C8 -3.06 0.16 2.95; H9 -2.36 -0.69 3.06; H10 -4.06 -0.28 2.82; H11 -3.06 0.73 3.89; N12 -3.72 2.08 1.45; C13 -4.41 2.61 2.66; H14 -5.01 1.83 3.16; H15 -5.10 3.40 2.34; H16 -3.71 3.04 3.38; Al(s) -0.12 -1.97 0.10; Al(s) -0.79 2.07 -0.04; Al(s) 1.73 0.60 0.04; Al(s) -2.45 -0.25 -0.01; Al(s) -4.80 1.33 -0.04; Al(s) -3.25 3.50 0.03"}, "run_times": ["a search for a fragment's poses with the learned potential PET-MAD (100 atoms): 783 s on 16 vCPUs (AMD EPYC).", "relaxations with a learned potential, and not DFT (100 atoms): 24 s on one shared H100.", "rev-vdW-DF2 relaxation of a slab, 3 runs (84 to 100 atoms): 53 to 119 s each on 16 vCPUs (Intel Xeon).", "rev-vdW-DF2 single point on a slab, with a search for lower electronic states, 3 runs (84 to 100 atoms): 25 to 568 s each on 16 vCPUs (AMD EPYC, Intel Xeon).", "r²SCAN+rVV10 single point on a slab, with a search for lower electronic states, 2 runs (84 to 100 atoms): 214 to 250 s each on 16 vCPUs (Intel Xeon).", "optB88-vdW single point on a slab, with a search for lower electronic states, 2 runs (84 to 100 atoms): 37 to 60 s each on 16 vCPUs (AMD EPYC, Intel Xeon).", "RPBE single point on a slab, with a search for lower electronic states, 2 runs (84 to 100 atoms): 39 to 58 s each on 16 vCPUs (AMD EPYC, Intel Xeon).", "rev-vdW-DF2 force constants of an adsorbate by finite differences in the DFT code, 3 runs (100 atoms): 392 to 1,549 s each on 16 vCPUs (AMD EPYC, Intel Xeon)."]}